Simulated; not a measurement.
{"formula": "CsPbCl3", "space_group": "Pm-3m", "property": "the gap in a hybrid whose exact exchange follows the crystal's screening at every distance", "method": {"name": "a range-separated dielectric-dependent hybrid, starting from the crystal as relaxed in r²SCAN+rVV10", "program": "dft", "run_in": "DD-RSH-CAM with spin–orbit coupling", "in_general": "DD-RSH-CAM (Chen et al., 2018, Phys. Rev. Materials 2, 073803) has full exact exchange at short range, and at long range a share 1/ε∞, by r²SCAN. Elements beyond Ni bring spin–orbit coupling, except beside some lanthanides. Zero-point motion is omitted. On 37 semiconductors without O or Cu, at measured cells, its mean error was 0.16 eV, and plain HSE06's 0.22. Many oxides' gaps are 0.5 to 1 eV too wide. The DFT code gives the permittivity, the screening and the levels. Our own scripts fit the range, and find the band edges, taking levels between the k-mesh's points from a like hybrid of shorter range."}, "notes": ["The share at long range is the inverse of the electronic permittivity, which by perturbation theory in r²SCAN is 3.62."], "values": {"band_gap_by_DD-RSH-CAM_in_eV": 2.3, "excess_of_the_least_direct_gap_over_the_band_gap_by_DD-RSH-CAM_in_eV": 0, "electronic_permittivity_by_r²SCAN": 3.62, "inverse_range_of_the_screening_in_Å⁻¹": 1.13}, "structure": {"cell": {"a": 5.627}, "sites": [["Cs", "1a", 0, 0, 0], ["Pb", "1b", 0.5, 0.5, 0.5], ["Cl", "3c", 0, 0.5, 0.5]], "relaxed_in": "r²SCAN+rVV10", "starting_structure": "a calculated one from the Materials Project"}, "notes_on_the_results": {"notes": ["The DFT code calculated the crystal as relaxed in r²SCAN+rVV10, with no atom moved, and made its orbitals self-consistent in the dielectric-dependent hybrid DD-RSH-CAM. Here its share of exact exchange falls from 100% at short range to 27.6% at long range, and the rest is PBE's. The share is half way down when two electrons are 0.42 Å apart.", "The inverse range, μ = 1.13 Å⁻¹, is fitted to the screening, as calculated at 738 wavevectors in the random-phase approximation on r²SCAN's bands.", "Band gap in DD-RSH-CAM, with spin–orbit coupling: 2.30 eV, direct, at R. Without the coupling the band gap is 3.55 eV."]}, "run_times": {"this_calculation": ["r²SCAN DFPT permittivity and Born charges with their ground state (5 atoms, 5×5×5 k-mesh, 8×8×8 k-mesh for the field's response in a reduced basis): 47 s on 4 vCPUs (AMD EPYC).", "RPA@r²SCAN dielectric matrix at one q-point with its ground state (5 atoms, 4 k-points, 743 empty bands, 150 eV screening cutoff): 9 s on 16 vCPUs (Intel Xeon).", "DD-RSH-CAM single point (5 atoms, 54 k-points): 16 s on 16 vCPUs (Intel Xeon).", "r²SCAN+SOC single point with band energies (5 atoms, 32 k-points, with a search for the band edges over many further k-points): 9 s on 16 vCPUs (AMD EPYC).", "DD-RSH-CAM+SOC single point (5 atoms, 54 k-points): 1.7 min on 16 vCPUs (Intel Xeon).", "Together these used 40 vCPU-minutes."]}}